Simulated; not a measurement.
{"formula": "CaLa4Au5", "space_group": "P4/mmm", "property": "electric field gradients and quadrupole couplings", "method": {"name": "r²SCAN", "program": "dft", "known_error": "In our tests on 74 crystals, 83 quadrupole couplings of various elements lay typically 10% from the measured ones, and within 25% four times in five, though small ones can be far off."}, "notes": ["Spin–orbit coupling is left out, which can move the gradients at and beside Au. In our tests it moved some heavy elements' by next to nothing, and Bi's in Bi₂Se₃ by over half."], "caution": "Some of these results are doubtful; see the notes after them.", "values": {"sites": null}, "structure": {"cell": {"a": 3.749, "c": 18.699}, "sites": [["Ca", "1a", 0, 0, 0], ["La", "2g", 0, 0, 0.1947], ["La", "2g", 0, 0, 0.3987], ["Au", "1d", 0.5, 0.5, 0.5], ["Au", "2h", 0.5, 0.5, 0.098], ["Au", "2h", 0.5, 0.5, 0.2975]], "relaxed_in": "r²SCAN", "starting_structure": "a calculated one from the Alexandria database"}, "ground_state": {"method": "r²SCAN", "program": "dft", "energy_above_hull_meV_per_atom": 60, "magnetic_order": "none"}, "notes_on_the_results": {"notes": ["The gradients are for atoms at rest. Vzz is the tensor's principal value of largest size, in 10²¹ V/m², and η its asymmetry. C_Q is the size of eQVzz/h, for ¹⁹⁷Au, which has spin 3/2 and Q = +547 mb (Stone, IAEA, INDC(NDS)-0833, 2021). A site's number counts its element's sites in the structure's order. None is given as a value, since a gradient at Au didn't settle.", "At Au1, Vzz = −1.19 along c and η = 0, so ¹⁹⁷Au has C_Q = 15.8 MHz and its NQR line at 7.90 MHz. A coarser mesh of k-points changes it by 16%.", "The gradient at Au2 didn't settle, since its Vzz of about −0.43 changes by 0.15 on a coarser mesh of k-points.", "The gradient at Au3 didn't settle, since its Vzz of about −0.76 changes by 0.21 on a coarser mesh of k-points.", "By Löwdin's projections, Au1's d orbitals hold 9.59 electrons, and dxy + dx²−y² − (dxz + dyz)/2 − dz² is 0.00, with z along the axis of Vzz. These counts move charge from anions to cations, so they compare only between sites with like neighbours, and to about 0.03 electron. A positive imbalance makes Vzz more positive, but uneven p orbitals, which aren't counted, often outweigh it.", "Vzz at other sites: Ca +0.53, La1 −1.89, La2 −0.68.", "At another element's site that isn't called unsure, a coarser mesh of k-points may change the gradient by up to a quarter, or by 0.04 × 10²¹ V/m² where it is small."]}, "run_times": {"this_property": ["r²SCAN single point with electric field gradients, 2 runs (10 atoms, 800 eV cutoff): 60 s (864 k-points) and 2.9 min (1,452 k-points) on 16 vCPUs (Intel Xeon).", "r²SCAN single point (10 atoms, 507 k-points): 36 s on 4 vCPUs (Intel Xeon).", "Together these used 64 vCPU-minutes."]}}